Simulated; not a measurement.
{"formula": "Bi2ZnO5", "space_group": "Pbca", "property": "barrier to an ion's migration", "of": {"ion": "Zn", "charge": 2, "mechanism": "vacancy", "path": "the easiest that leads in all three directions"}, "method": {"name": "r²SCAN in a supercell, on paths from nudged elastic bands in the learned potential PET-MAD", "program": "The DFT code, with UPET 0.3.1 and ASE 3.30 for the paths", "known_error": "For doubly charged ions in crystals without moments we have compared only four barriers with measurements, which plain r²SCAN missed by 0.1 to 0.3 eV, three of them too low; the highest of those barriers is about 2.7 eV."}, "notes": ["The barrier is the least energy, above the lowest form of one isolated vacancy, at which the hops that were found join into one network in three directions. The energy to make the vacancy, its binding to other defects, and zero-point motion are left out.", "The supercell has 128 atoms and repeats every 11.0 Å, with the crystal's lattice held. The vacancy is made by removing Zn²⁺, against a uniform background charge, so no polaron goes with it.", "The potential's own figures and the size corrections come from structures that the learned potential PET-MAD relaxed and DFT didn't. The potential was trained on r²SCAN, and has no notion of charge.", "The search follows a limited number of forms and hops, and can miss a lower path.", "Fixed settings of the search for hops, unless a run says otherwise: BFGS relaxes the defect's forms to 0.015 eV/Å or for 150 steps, whichever comes first. Each hop is first relaxed halfway along, in up to 5 of the roomiest ways past the atoms in between. Only hops that may bear on a barrier, and a few more, get a band, by one of those ways. Another way gets one only if its middle lies below that band's top, so a lower way can be missed. A band starts with 5 to 9 images between its ends, and has springs of 1 eV/Å² and the improved tangent. FIRE moves it to 0.3 eV/Å or for 25 steps, and then, with its top image climbing and looser limits for the others, to 0.04 eV/Å or for 80 steps. A band that passes a resting place is split there. A top image that hasn't settled is then moved on its own, by BFGS. A hop is given up if its ends relax to other places, if over 0.12 eV/Å is left on its top image, or if an atom jumps over 2.2 Å between images. In a larger cell BFGS relaxes each form and saddle to 0.01 eV/Å or for 110 steps, with a saddle kept from moving along its unstable mode, or along its band if none is found. It counts as lost there if its fastest atom's distance to one of its 4 nearest neighbours changes by over 0.3 Å. Any band still running 120 minutes into the search is stopped, and so is any relaxation at 180 minutes.", "Fixed settings of the denser bands in PET-MAD: up to 12 hops that still have no saddle, and may decide the easiest path or the barrier that was asked for, get such bands from two starts, and keep the lower. Those have 7 to 35 images between their ends, whatever number the run has set, and springs of 5 eV/Å². FIRE moves them whole for up to 250 steps, and only then do their top images climb, by BFGS. They are given up 220 minutes into the search, and in this potential the search's other two limits on time are 180 minutes longer than usual.", "Fixed settings of DFT's correction of a hop: it takes up to 10 quasi-Newton steps, which start from the potential's force constants and move no atom over 0.2 Å. They end once the next is predicted to change the energy by under 0.02 eV, or 0.06 after the last that is allowed, and that change is added. A saddle whose first forces reach 0.15 eV/Å (rms) is also tested by a step off it, if any step is left.", "The values leave out spin–orbit coupling.", "The remaining notes are on the crystal's structure and ground state.", "The gap of an oxide of Zn, Cd, In or tetravalent Sn in r²SCAN is often half the real one."], "caution": "Some of these results are doubtful; see the notes after them.", "values": {"barrier_in_all_three_directions_eV": 4.69, "hops_calculated_in_DFT": [{"between": "two Zn sites", "length_Å": 6.22, "saddle_above_the_lowest_form_eV": 4.69}], "neighbours_of_the_moving_ion": {"at_the_limiting_saddle": "3 O at 1.98 Å, 1 more O at 2.32 Å and 3 Bi at 2.59 to 2.97 Å", "nearest_other_atom_there": "O at 2.90 Å", "nearest_O_there_had_they_not_moved": "1.92 to 2.54 Å", "nearest_O_when_it_is_on_its_lattice_site": "5 at 1.95 to 2.22 Å"}, "size_correction_in_the_barrier_eV": -0.03, "by_the_learned_potential_alone": {"barrier_in_all_three_directions_eV": 4.75, "energies_along_the_limiting_hop_without_size_correction_eV": [0.01, 0.04, 0.23, 0.58, 0.94, 1.3, 1.66, 2.05, 2.34, 2.37, 2.32, 2.34, 2.4, 2.56, 2.84, 3.24, 3.68, 4.02, 4.18, 4.2, 4.23, 4.31, 4.45, 4.61, 4.69, 4.78, 4.66, 4.08, 3.49, 3.21, 2.9, 2.29, 1.47, 0.78, 0.29, 0.04, 0.0], "limiting_hop_bows_by_Å": 2.7}}, "structure": {"cell": {"a": 5.524, "b": 16.031, "c": 10.073}, "sites": [["Bi", "8c", 0.1117, 0.0631, 0.1172], ["Bi", "8c", 0.1135, 0.2503, 0.8639], ["Zn", "8c", 0.0532, 0.1007, 0.6411], ["O", "8c", 0.0267, 0.6767, 0.3091], ["O", "8c", 0.0901, 0.5098, 0.2249], ["O", "8c", 0.1772, 0.6366, 0.9938], ["O", "8c", 0.186, 0.6733, 0.7251], ["O", "8c", 0.184, 0.5524, 0.5163]], "relaxed_in": "r²SCAN", "starting_structure": "a calculated one from the Alexandria database"}, "ground_state": {"method": "r²SCAN", "program": "dft", "energy_above_hull_meV_per_atom": 33, "magnetic_order": "none"}, "notes_on_the_results": {"notes": ["The path also needs 2 other kinds of hop, with lower saddles, which this calculation left to the potential. The search tries no hop longer than 6.3 Å, and the 4.69 eV hop is nearly that long, so it may have missed a lower path. As the potential relaxes it, the path of the 4.69 eV hop bows 2.7 Å, so there may be other ways between its ends, which weren't followed.", "Each energy has its own size correction, for the strain between the defect and its periodic copies, which the potential finds in a cell of 256 atoms. The nearest copies lie hardly farther off in the larger cell, so it shows only part of the strain. By a sum over point charges, the charge's interaction with its copies makes the barrier too low by about 0.5 eV divided by the static permittivity, which wasn't calculated.", "In the potential, and before any correction for the cell's size, the limiting hop has a resting place on the way, 2.46 eV below the saddle.", "On the potential's vacancy and saddle, r²SCAN found forces of 0.09 eV/Å (rms). Relaxing them in r²SCAN moved atoms by up to 0.14 Å. That took 1 step for the vacancy and 2 steps for the saddle.", "Of 4 candidate hops, the potential has a finished band for each. With no correction for the cell's size, it has the limiting hop's top at 4.78 eV. The lowest hops that this calculation left to the potential are one of 3.53 Å in the ac plane, with its top at 0.93 eV; one of 4.34 Å, at 0.94 eV; one of 5.52 Å along a, at 2.87 eV.", "The easiest path, which crosses the crystal along a, takes 0.94 eV, by a calculation that rests partly on structures which only the potential relaxed.", "The potential's own barrier is rough, as any over 3 eV is, since a potential learns few cells that are so squeezed.", "In the supercell the potential has 0.92 eV for the saddle that limits its own easiest path, and on the same structures, with no atom moved, a second potential, PET-OMat, has 0.89 eV.", "The remaining notes are on the crystal's structure and ground state.", "The ground state's band edges weren't searched for again with spin–orbit coupling, so its gap with that may be too wide."]}, "run_times": {"this_property": ["The learned potential PET-MAD, relaxations and nudged elastic bands for a vacancy's hops, then single points of the smaller cell in PET-OMat (127 atoms, at least 4 paths, minima and saddles relaxed again with 255 atoms): 4.1 h on 16 vCPUs (AMD EPYC).", "The learned potential PET-MAD, finite-difference Hessian to precondition DFT's steps, 2 runs (127 atoms): 3.1 min each on 4 vCPUs (AMD EPYC).", "r²SCAN single point, 5 runs (127 atoms, 3 k-points, charged cell): 28 to 52 s each on 16 vCPUs (Intel Xeon), summing to 3.5 min.", "Together these used 67 vCPU-hours."]}}